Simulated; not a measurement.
{"property": "core-level binding energies and their shifts (XPS)", "surface": "AlN(0001), with three F for every four top Al atoms", "species": "HCl (hydrogen chloride), adsorbed whole. Its Cl is bonded to 1 Al of the surface. It donates 1 hydrogen bond. Within the slab 2 Al–F bonds opened.", "structure_from": "r²SCAN+rVV10 in our DFT code relaxed it, after a search with a learned potential. It's the lowest structure found in which the adsorbate stays whole, but the search also met a lower product of a reaction. In that functional it lies at -1.20 eV from the clean slab and the free adsorbate.", "series": ["Core levels after adsorption of the hydrides of Si, P, S and Cl on AlN(0001), with three F for every four top Al atoms, changing the element", "Core levels after adsorption of the hydrogen halides on AlN(0001), with three F for every four top Al atoms, changing the halogen", "Core levels after adsorption of HCl on F-ended (0001) faces of semiconductors, changing the compound", "Core levels after adsorption of HCl on AlN(0001), changing how the surface is ended"], "slab": "The slab was cut from the bulk crystal, with 4 bilayers, and H on three in four of the back's N atoms, which fills its bands. The lowest 2 bilayers and those H are held. The top's arrangement is the lowest in DFT of several that annealing with the learned potential PET-MAD-S proposed. Here its cell has 48 N, 48 Al, 10 H, 9 F and Cl in all, on 1.00 nm², which makes 1.00 of the added species per nm². The slab is undoped, so the field of the crystal's spontaneous polarisation isn't screened by carriers. Its lowest empty level lies at its back, which narrows its gap and can take an adsorbate's electron. In the pattern that was calculated for this cell, two F in three lean into uneven bridges.", "definition": "A binding energy is the energy that takes one electron out of that atom's core shell, with the other electrons relaxed and the nuclei held, as in the main line of an X-ray photoelectron spectrum (XPS). It counts from the clean face's vacuum level, with the substrate's own lines held where they are on the clean face, as spectra are aligned in practice. A measured spectrum counts from the sample's Fermi level, and so lies several eV lower, so it's the distances between the lines here, the substrate's included, that compare with one. A shift is this line less the other, so that a positive one is a higher binding energy. Its initial-state part is the change in the depth of the shell's Kohn–Sham level without a hole, and its final-state part is the rest, which is negative where the hole is better screened. Satellites, multiplets and vibrations are left out.", "method": "Plane-wave PAW DFT in VASP 6.6.1, in r²SCAN, HSE06 and PBEsol, all on that one structure, with a cutoff of 450 eV, real-space projectors, Gaussian smearing of 0.05 eV, the Γ point, and the Coulomb kernel cut off across the vacuum. The PAW files are N_GW, Al_GW, H, F and Cl_GW. Each energy is the difference of two self-consistent total energies, with and without the hole (ΔSCF). The hole is spherical and has no spin, and the rest of the core is frozen. The runs have no spin. The electron leaves the slab. Our own classical correction turns the thin slab, with a hole in every cell, into a thick solid with one hole. It treats the hole as a charge in a layered dielectric (after Komsa and Pasquarello, Phys. Rev. Lett. 110, 095505, 2013), whose permittivity is the slab's own answer to a field in r²SCAN. With a hole the bands' fillings are held, with few or no empty bands, so VASP's warnings of too few bands and of their order are expected. The energy is minimised until a step gains under 3 meV, or for at most 16 steps (twice, if those still gain over 30), in PBEsol from the ground state's orbitals, and then in each other functional from the last one's. That aims at the state which grows out of the ground state, though where the hole pulls an empty level down, electrons can drift into it. Charges are Bader's, from critic2, and count the hole's own. They're only a rough guide to a shift, since a hole makes its atom's basin swell, and the border between two atoms of one element moves easily. So a species' gain of Bader electrons overstates what the hole draws from the slab, most of all where its atom is bonded to the surface. A bond here is a distance within about 0.4 Å of the sum of two covalent radii.", "scale": "The calculation gives only differences, so each functional is made to match one measured line of each element, which no shift depends on: Cl 2p3/2 at 207.39 eV in HCl gas (as given by Beach, 1985); Al 2p3/2 at 72.7 eV from the Fermi level in aluminium (as given by Preobrajenski et al., 2021), with HSE06 made to match r²SCAN on AlCl3 gas instead; F 1s at 694.31 eV in HF gas (as given by Beach, 1985); N 1s at 405.52 eV in NH3 gas (as given by Jana and Herbert, 2023). ", "known_errors": "Our lab check was on OH, water and small molecules on oxides, half of them on TiO₂. r²SCAN missed 14 measured shifts between two lines of one element in one sample by 0.30 eV on average, or 11% of their mean size (HSE06 by 0.31 eV and PBEsol by 0.29 eV), and by 1.1 at most, and had the right sign in 14 of the 14 of 0.2 eV or more. It missed 4 distances between lines of unlike elements by 0.34 eV on average, or 0.16% (HSE06 by 0.26 eV and PBEsol by 0.53 eV), and by 0.5 at most. That met our own marks. It had no case like this one, with such a species on this sort of substrate, so these values' errors may be larger. The scale of Al is set in a metallic crystal, and carries over to other materials less well. On such scales r²SCAN's binding energies of gases were off from measurements by -0.1 to +0.1 eV for Sn, -1.2 to -0.3 eV for Ti, -1.1 to -0.3 eV for Cr, +0.3 to +0.4 eV for Fe and +0.2 to +0.9 eV for Co (at most 0.3%), and no other element was tested. A distance between such a line and another element's has that error too, and shifts between like compounds should be surer. On the molecules by which we chose the PAW files, r²SCAN's shifts differed on average from those of all-electron PySCF, whose whole core relaxes, by 0.09 eV for Cl (3%; 7 molecules; 0.03 eV in the final-state part alone), 0.15 eV for Al (6%; 6 molecules; 0.09 eV in the final-state part alone), 0.03 eV for F (3%; 8 molecules; 0.01 eV in the final-state part alone) and 0.04 eV for N (1%; 8 molecules; 0.02 eV in the final-state part alone). In tests on a few insulators and semiconductors, a line moved by 0.03 eV on average and 0.16 at most with the holes twice as far apart, at the same coverage (21 holes, in PBEsol); by 0.03 eV on average and 0.10 at most with a thicker slab (9 holes, in PBEsol); by 0.01 eV on average and 0.08 at most with a finer k-mesh (15 holes, in PBEsol); by 0.03 eV on average and 0.13 at most with a cutoff of 600 eV and exact projectors (9 holes, in r²SCAN). Between our thin slabs of one compound, the distance of the substrate's own lines from each other varies by up to about 0.4 eV (0.7 in SrTiO₃). No shift of a surface species from a free molecule was checked against measurements, and such a one also has the error of the face's vacuum level. The lines are for this coverage, and include the field of the species in the other cells. In three PBEsol tests outside metals, a quarter of the coverage moved a line by 0.14 to 0.37 eV, or 14 to 27% of the species' change to the vacuum level. A line also depends on its structure: bonds 0.02 Å shorter moved one molecule's Hf 4f by 0.22 eV.", "substrate": {"about": "Its own lines are of a hole on one atom near the clean slab's middle, which is only 5 Å under its outermost atoms, moved by their initial-state shifts to the mean of that element's atoms there.", "doubt": "This polar slab has a field of its own, which tilted the inner levels by about 0.38 eV a bilayer in a PBEsol test of one ending. That lowers the top's lines against the substrate's own by roughly 0.55 eV, which isn't taken out, and can be most of a shift.", "binding_energy_eV": {"Al 2p3/2": {"r²SCAN": 80.04, "HSE06": 80.06, "PBEsol": 79.88}, "N 1s": {"r²SCAN": 403.33, "HSE06": 403.48, "PBEsol": 403.47}}, "standard_deviation_of_those_atoms'_levels_in_r²SCAN_eV": {"Al": 0.25, "N": 0.09}, "electronic_permittivity_in_the_slab's_middle_in_r²SCAN": 4.3, "change_of_the_vacuum_level_from_the_clean_face's_in_r²SCAN_eV": 0.09}, "lines": [{"line": "Cl 2p3/2", "atom": "Cl1", "which_is": "Cl in HCl, bonded to H, and to Al of the surface", "atoms_like_it_with_itself": 1, "bond_lengths_ang": {"H": [1.41], "surface Al": [2.31]}, "hydrogen_bonds": ["donated to F, 1.35 Å from the H"], "height_over_the_clean_face's_outermost_heavy_atom_ang": 0.5, "binding_energy_eV": {"r²SCAN": 206.67, "HSE06": 206.71, "PBEsol": 206.59}, "shifts": [{"from": "free HCl's Cl bonded to H", "eV": {"r²SCAN": -0.72, "HSE06": -0.68, "PBEsol": -0.8}, "initial-state_part_in_r²SCAN_eV": 1.41, "final-state_part_in_r²SCAN_eV": -2.13}], "in_r²SCAN": {"bader_charge_without_and_with_the_hole_e": [-0.55, 0.12], "species'_gain_of_bader_electrons_with_the_hole": 0.22, "correction_for_the_hole's_images_already_included_eV": 3.32}}, {"line": "Al 2p3/2", "atom": "Al2", "which_is": "surface Al bonded to 3 N, and to Cl of the species", "atoms_like_it_with_itself": 1, "bond_lengths_ang": {"N": [1.88, 1.88, 1.89], "species Cl": [2.31]}, "height_over_the_clean_face's_outermost_heavy_atom_ang": -1.7, "binding_energy_eV": {"r²SCAN": 80.48, "HSE06": 80.51, "PBEsol": 80.28}, "shifts": [{"from": "the substrate's own line", "eV": {"r²SCAN": 0.44, "HSE06": 0.45, "PBEsol": 0.4}, "initial-state_part_in_r²SCAN_eV": 0.29, "final-state_part_in_r²SCAN_eV": 0.15}], "in_r²SCAN": {"bader_charge_without_and_with_the_hole_e": [2.4, 2.63], "correction_for_the_hole's_images_already_included_eV": 3.01}}, {"line": "F 1s", "atom": "F3", "which_is": "surface F bonded to Al", "atoms_like_it_with_itself": 1, "bond_lengths_ang": {"Al": [1.67]}, "height_over_the_clean_face's_outermost_heavy_atom_ang": -0.1, "binding_energy_eV": {"r²SCAN": 690.4, "HSE06": 690.34, "PBEsol": 690.38}, "in_r²SCAN": {"bader_charge_without_and_with_the_hole_e": [-0.86, -0.01], "correction_for_the_hole's_images_already_included_eV": 3.21}}, {"line": "F 1s", "atom": "F4", "which_is": "surface F bonded to Al", "atoms_like_it_with_itself": 1, "bond_lengths_ang": {"Al": [1.68]}, "height_over_the_clean_face's_outermost_heavy_atom_ang": -0.1, "binding_energy_eV": {"r²SCAN": 690.85, "HSE06": 690.8, "PBEsol": 690.79}, "in_r²SCAN": {"bader_charge_without_and_with_the_hole_e": [-0.87, -0.02], "correction_for_the_hole's_images_already_included_eV": 3.2}}, {"line": "Al 2p3/2", "atom": "Al5", "which_is": "surface Al bonded to 3 N and F", "atoms_like_it_with_itself": 1, "bond_lengths_ang": {"N": [1.86, 1.88, 1.93], "F": [1.97]}, "height_over_the_clean_face's_outermost_heavy_atom_ang": -1.8, "binding_energy_eV": {"r²SCAN": 81.14, "HSE06": 81.2, "PBEsol": 80.92}, "shifts": [{"from": "the substrate's own line", "eV": {"r²SCAN": 1.1, "HSE06": 1.14, "PBEsol": 1.04}, "initial-state_part_in_r²SCAN_eV": 0.83, "final-state_part_in_r²SCAN_eV": 0.27}], "in_r²SCAN": {"bader_charge_without_and_with_the_hole_e": [2.42, 2.65], "correction_for_the_hole's_images_already_included_eV": 2.93}}], "agreement_of_the_functionals": {"shifts_whose_sign_they_agree_on": 3, "shifts_whose_sign_they_disagree_on": 0, "their_mean_span": "0.09 eV, or 12% of the shifts' mean size"}, "clean_face's_top_atoms'_binding_energies_in_r²SCAN_eV": ["F bonded to Al, 0.0 Å deep: 690.78", "Al bonded to 3 N and 2 F, 1.7 Å deep: 81.33", "F bonded to 2 Al, 0.5 Å deep: 692.13", "Al bonded to F and 3 N, 1.7 Å deep: 80.08", "Al bonded to F and 3 N, 1.8 Å deep: 80.69"], "structure": {"about": "In Å, with z along the outward normal. The atoms with lines are numbered, and the rest of the species and the slab's nearest atoms follow.", "cell_ang": [[10.752, 0.0, 0.0], [-5.376, 9.311, 0.0], [0.0, 0.0, 22.0]], "atoms": ["Cl1 0.00 0.00 0.00", "Al2 -0.39 0.07 -2.27", "F3 -0.65 2.93 -0.60", "F4 2.59 1.75 -0.69", "Al5 5.05 2.97 -2.32", "H 1.20 -0.72 -0.14", "F 2.29 -1.40 -0.57", "Al -0.39 3.18 -2.22", "Al 2.30 1.62 -2.34", "N 4.04 1.57 -3.03", "N 6.85 3.12 -2.83", "N -1.31 -1.49 -2.81", "N -1.25 1.61 -2.90", "N 1.40 0.04 -2.87", "N 4.09 4.60 -2.73", "F 5.53 1.52 -1.08", "Al 2.33 -1.51 -2.30", "F -2.65 0.29 -1.01", "F 1.02 5.06 -1.00", "Al 5.05 0.15 -2.35", "N 1.38 3.15 -2.91", "N -1.21 4.80 -2.80", "F 4.79 6.25 -0.54", "Al -3.03 1.49 -2.30", "Al 6.82 3.15 -4.75", "Al 4.08 1.59 -4.86", "N 5.02 3.16 -5.37", "Al -1.28 -1.50 -4.73", "Al -1.26 1.61 -4.77", "F 7.61 4.71 -0.56"]}, "run_times": ["the ground state of a slab in VASP, in PBEsol and then r²SCAN and then HSE06, with its answer to a field (116 atoms): 546 s on 16 vCPUs (Intel Xeon).", "a core hole of a slab in VASP, in PBEsol and then r²SCAN and then HSE06, 5 runs (116 atoms): 304 to 591 s each on 16 vCPUs (AMD EPYC, Intel Xeon)."]}